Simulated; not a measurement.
{"series": "Reduction of Ti(IV) with 3 × L, at a net charge of +1, to Ti(III), with no proton", "what_changes": "the ligand L", "about": "These values are gathered from the members' own records, and the series may have further members that aren't given here. A pair of members is compared in the methods that have both. The methods disagree on it if two put it in opposite orders, each by more than any stated margin, and it's otherwise too close to tell if one is within that margin. Signs are counted likewise. A percentage is null where the mean size is within the margin. Agreement between methods doesn't show that they're right.", "quantities": [{"quantity": "standard potential against the hydrogen electrode, in V, with 12 outer waters", "methods_and_checks": ["Single points in def2-TZVPD and SMD water, with any CCSD(T) in a local approximation (DLPNO) and near its basis limit, on B3LYP-D4's structures and vibrations of the lowest forms that a learned potential proposed, at 25 °C. Any CCSD(T) has ωB97M-V's outer waters. All methods share their arrangements, which scatter by about 6 kJ/mol a solute, so small differences between members may be chance. Against 76 potentials that were measured, or follow from measured constants, ωB97M-V's values with 12 outer waters were 0.20 V off on average (34% of their mean size), with a mean error of +0.12. The other methods' average misses were: PBE0-D3(BJ) 0.19, r²SCAN-D4 0.31, CCSD(T) 0.08 (on 12). Between like-charged cases that differ only in the ion or the ligand, the 104 changes were off by 35% of their measured mean size, and 96% of the 83 of 0.2 V or more had the right sign. Within one oxidation state, the 46 changes were off by 14% of their measured mean size, and 100% of the 35 of 0.2 V or more had the right sign. The check of ωB97M-V, whose marks were 0.3 V, 50% and 85%, was passed."], "members": [{"member": "chloride", "note": "[TiCl₃(H₂O)₃]⁺ + e⁻ ⇌ [TiCl₃(H₂O)₃].", "ωB97M-V": 0.76, "PBE0-D3(BJ)": 0.57, "r²SCAN-D4": -0.02}, {"member": "fluoride", "note": "[TiF₃(H₂O)₃]⁺ + e⁻ ⇌ [TiF₃(H₂O)₃].", "ωB97M-V": 0.27, "PBE0-D3(BJ)": 0.12, "r²SCAN-D4": -0.43}], "agreement": {"margin": 0.05, "all methods": {"on_each_member's_sign": {"agree": 0, "disagree": 1, "too_close_to_tell": 1}, "on_each_pair's_order": {"agree": 1, "disagree": 0}}, "PBE0-D3(BJ) against ωB97M-V": {"on_each_member's_sign": {"agree": 2, "disagree": 0}, "on_each_pair's_order": {"agree": 1, "disagree": 0}, "mean_difference": -0.17, "mean_absolute_difference_as_percent_of_the_mean_size": 33.0, "mean_absolute_difference_in_changes_between_members_as_percent_of_their_mean_size": 8.2}, "r²SCAN-D4 against ωB97M-V": {"on_each_member's_sign": {"agree": 0, "disagree": 1, "too_close_to_tell": 1}, "on_each_pair's_order": {"agree": 1, "disagree": 0}, "mean_difference": -0.74, "mean_absolute_difference_as_percent_of_the_mean_size": 143.7, "mean_absolute_difference_in_changes_between_members_as_percent_of_their_mean_size": 16.3}}}, {"quantity": "standard potential against the hydrogen electrode, in V, with no outer waters", "methods_and_checks": ["Single points in def2-TZVPD and SMD water, with any CCSD(T) in a local approximation (DLPNO) and near its basis limit, on B3LYP-D4's structures and vibrations of the lowest forms that a learned potential proposed, at 25 °C. Each species' form was chosen by ωB97M-V, allowing for outer waters, and so needn't be its lowest without them, or in another method. Against 76 potentials that were measured, or follow from measured constants, ωB97M-V's values with no outer waters were 0.47 V off on average (83% of their mean size), with a mean error of +0.43. The other methods' average misses were: PBE0-D3(BJ) 0.36, r²SCAN-D4 0.27, LC-ωPBE-D3(BJ) 0.44, CCSD(T) 0.29 (on 12). Between like-charged cases that differ only in the ion or the ligand, the 104 changes were off by 29% of their measured mean size, and 99% of the 83 of 0.2 V or more had the right sign. Within one oxidation state, the 46 changes were off by 18% of their measured mean size, and 100% of the 35 of 0.2 V or more had the right sign. The check of ωB97M-V, whose marks were 0.3 V, 50% and 85%, was missed."], "members": [{"member": "chloride", "note": "[TiCl₃(H₂O)₃]⁺ + e⁻ ⇌ [TiCl₃(H₂O)₃].", "ωB97M-V": 1.21, "PBE0-D3(BJ)": 0.8, "r²SCAN-D4": 0.31, "LC-ωPBE-D3(BJ)": 1.2}, {"member": "fluoride", "note": "[TiF₃(H₂O)₃]⁺ + e⁻ ⇌ [TiF₃(H₂O)₃].", "ωB97M-V": 0.37, "PBE0-D3(BJ)": 0.06, "r²SCAN-D4": -0.44, "LC-ωPBE-D3(BJ)": 0.28}], "agreement": {"margin": 0.05, "all methods": {"on_each_member's_sign": {"agree": 1, "disagree": 1}, "on_each_pair's_order": {"agree": 1, "disagree": 0}}, "PBE0-D3(BJ) against ωB97M-V": {"on_each_member's_sign": {"agree": 2, "disagree": 0}, "on_each_pair's_order": {"agree": 1, "disagree": 0}, "mean_difference": -0.36, "mean_absolute_difference_as_percent_of_the_mean_size": 45.6, "mean_absolute_difference_in_changes_between_members_as_percent_of_their_mean_size": 11.9}, "r²SCAN-D4 against ωB97M-V": {"on_each_member's_sign": {"agree": 1, "disagree": 1}, "on_each_pair's_order": {"agree": 1, "disagree": 0}, "mean_difference": -0.855, "mean_absolute_difference_as_percent_of_the_mean_size": 108.2, "mean_absolute_difference_in_changes_between_members_as_percent_of_their_mean_size": 10.7}, "LC-ωPBE-D3(BJ) against ωB97M-V": {"on_each_member's_sign": {"agree": 2, "disagree": 0}, "on_each_pair's_order": {"agree": 1, "disagree": 0}, "mean_difference": -0.05, "mean_absolute_difference_as_percent_of_the_mean_size": 6.3, "mean_absolute_difference_in_changes_between_members_as_percent_of_their_mean_size": 9.5}}}]}